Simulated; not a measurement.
{"formula": "PuHfF7", "space_group": "P2_1", "property": "relaxed structure and formation energy", "method": {"name": "r²SCAN+U (U = 1 eV on Pu)", "program": "dft", "known_error": "On 18 oxides and halides of Np and Pu in our tests, each left out of the fit of its elements' energies, it missed measured formation enthalpies by 0.04 eV per atom on average, but, partly against estimated enthalpies, it put some halides 0.05 to 0.27 too low."}, "notes": ["A learned potential took the relaxation's first steps, and DFT finished it. No distortion of lower symmetry was looked for, except any that an order of spins or orbitals brings, so the crystal may be unstable against one.", "The values with spin–orbit coupling rest on a further run, with no atom moved and the spins started along c. All the others leave it out.", "The hull is built from a list of measured and predicted phases of these elements, in the same method. Most of those were relaxed by a learned potential and then loosely by DFT, which in a few left the potential's cell as it was.", "The energies of the metals with a U, and of O₂, F₂ and Cl₂, each have a shift that is fitted to measured formation enthalpies.", "The density takes Pu's mass number as 244.", "A label such as F1 counts that element's sites, in the structure's order.", "The formation energy is relative to Pu's fitted energy, hcp Hf and F₂'s fitted energy.", "Our list of phases has no other structure of this formula, so none was compared.", "The moments on plutonium are the spins alone, without the orbital moment, which opposes the spin and is usually as large or larger. The real moments on plutonium, and their order, may be quite different, or they may vanish. With five 5f electrons plutonium's real moment is about 1 μB at most, and with six it is zero, so a larger spin here doesn't mean a larger real moment.", "Plutonium has no stable isotope, so this crystal is radioactive.", "The formation energy isn't corrected for spin–orbit coupling.", "In our tests on NpO₂ and PuO₂, the gap in r²SCAN+U was 0.9 to 1.4 eV too narrow (against the measured gaps in McCleskey et al., J. Appl. Phys. 113, 013515, 2013).", "With spin–orbit coupling a gap in r²SCAN+U is usually too narrow, so it needn't be nearer the real one than the gap without.", "r²SCAN+U can choose the wrong magnetic order, or give one to a crystal that really has none."], "caution": "Some of these results are doubtful; see the notes after them.", "structure": {"cell": {"a": 6.241, "b": 5.831, "c": 8.479, "beta": 101.91}, "sites": [["Pu", "2a", 0.1651, 0, 0.1828], ["Hf", "2a", 0.3036, 0.9897, 0.7188], ["F", "2a", 0.0677, 0.3194, 0.0225], ["F", "2a", 0.0542, 0.2065, 0.7104], ["F", "2a", 0.1055, 0.7185, 0.7171], ["F", "2a", 0.2527, -0.0046, 0.4798], ["F", "2a", 0.356, 0.9811, 0.9612], ["F", "2a", 0.4523, 0.2641, 0.2793], ["F", "2a", 0.4714, 0.7404, 0.2595]], "relaxed_in": "r²SCAN+U (U = 1 eV on Pu)", "before_relaxation": {"source": "a guess, made by putting other elements into another crystal's structure, and relaxing or resizing it with learned potentials", "space_group": "P2_1", "cell": {"a": 6.221, "b": 5.825, "c": 8.411, "beta": 102.18}, "sites": [["Pu", "2a", 0.1598, 0, 0.189], ["Hf", "2a", 0.3105, 0.9931, 0.7228], ["F", "2a", 0.0515, 0.3145, 0.0248], ["F", "2a", 0.0676, 0.219, 0.7094], ["F", "2a", 0.1029, 0.7291, 0.706], ["F", "2a", 0.2692, 0.0025, 0.4827], ["F", "2a", 0.3587, 0.9879, 0.9642], ["F", "2a", 0.449, 0.2658, 0.269], ["F", "2a", 0.4625, 0.7395, 0.2602]]}}, "values": {"formation_energy_eV_per_atom": -4.111, "energy_above_hull_meV_per_atom": 43, "band_gap_eV": 1.94, "gap_is_direct": true, "least_direct_gap_eV": 1.94, "density_g_per_cm3": 6.11, "volume_Å3_per_atom": 16.77, "magnetic_order": "ferromagnetic", "kind_of_order_is_decided_in_this_method": false, "net_moment_μB_per_formula_unit": 5.0, "band_gap_with_spin_orbit_eV": 1.79, "dimensions_of_bonding": 3, "is_polar": true, "nearest_neighbours_Å": {"Hf–F": 1.99, "Pu–F": 2.28}, "neighbours": {"Pu": "8 F at 2.28 to 2.48 Å", "Hf": "6 F (2 at 1.99 and 4 at 2.01 Å) [HfF₆ octahedron, angles 87 to 94°]", "F1": "2 Pu at 2.28 and 2.31 Å (150° apart)", "F2, F3, F4, F5, F6 and F7": "1 Hf at 1.99 to 2.01 Å and 1 Pu at 2.38 to 2.48 Å"}, "lowest_mixture_of_other_formulas": [{"formula": "HfF4", "space_group": "P4_2/m", "share_of_atoms": 0.556, "formation_energy_eV_per_atom": -4.093, "structure_is_by_analogy": true}, {"formula": "PuF3", "space_group": "P-3c1", "share_of_atoms": 0.444, "formation_energy_eV_per_atom": -4.229, "structure_is_by_analogy": true}], "energy_above_that_mixture_meV_per_atom": 43}, "notes_on_the_results": {"notes": ["The lowest orders that were compared lie within 1 meV per magnetic atom of each other, so in this method the crystal would order only below about 10 K, if at all, unless other pairs of spins couple more strongly.", "Through its 8 F, Pu shares corners with 2 Pu and 6 Hf. Through its 6 F, Hf shares corners with 6 Pu.", "The HfF₄ in the mixture lies 6 meV per atom below a measured form, which is in space group C2/c (COD 1539700).", "The magnetic order is undecided, since the lowest states are too close to rank with confidence.", "Occupations of the f shells' natural orbitals, out of 1 for each spin, with U = 1 eV on Pu: Pu, majority 0.99 × 5, 0.04, 0.03 and minority 0.03 × 2, 0.02 × 3, 0.01 × 2. These 5f orbitals are found without spin–orbit coupling, which would mix them, so the real states are combinations of them.", "The electrons with a U may settle in several states, and this is the lowest that a search found in this cell.", "The band gap is direct, at Γ. Both edges of the gap belong to the majority spin."]}, "run_times": {"relaxation_and_ground_state": ["The learned potential PET-OMat, first guess at the structure, which DFT may not use (18 atoms): 9 s on 4 vCPUs (AMD EPYC).", "r²SCAN+U single point, 9 runs (18 atoms, spin-polarised): from 30 s (18 k-points, light settings) to 14 min (36 k-points) on 4 vCPUs (Intel Xeon), summing to 32 min.", "r²SCAN+U single point, 13 runs (spin-polarised): from 21 s (18 atoms, 36 k-points, light settings) to 10 min (36 atoms, 72 k-points) on 16 vCPUs, summing to 29 min.", "r²SCAN+U search for the lowest filling of the orbitals, 2 runs (18 atoms, 12 k-points, spin-polarised, light settings): 84 s to 9.8 min each on 4 vCPUs (Intel Xeon).", "r²SCAN+U relaxation (18 atoms, 36 k-points, spin-polarised, 11 steps): 3.9 min on 16 vCPUs (AMD EPYC).", "r²SCAN+U single point with band energies, 3 runs (18 atoms, spin-polarised): from 29 s (24 k-points, bands at 17 k-points) to 3.4 min (144 k-points, bands at 92 k-points) on 16 vCPUs, summing to 5.0 min.", "r²SCAN+U+SOC single point with band energies, 2 runs (18 atoms, 24 k-points): 4.1 min (bands at 17 k-points) and 24 min (with a search for the band edges over many further k-points) on 16 vCPUs.", "Together these used 21 vCPU-hours."]}}